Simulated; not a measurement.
{"formula": "Na3Y3PaSe8", "space_group": "R-3m", "property": "relaxed structure and formation energy", "method": {"name": "r²SCAN+rVV10", "program": "dft", "known_error": "On compounds of Pa to Cm in our tests, with or without rVV10, it missed over 50 measured formation enthalpies by 0.07 to 0.08 eV per atom and 147 volumes by 2.2% on average. Its competing phases and elements may have used any of our builds. Put on one zero, their energies agreed within 0.13 meV per atom in nine of ten, but about one magnetic run in fifty ended in another state."}, "notes": ["A learned potential took the relaxation's first steps, and DFT finished it. No distortion of lower symmetry was looked for, except any that an order of spins or orbitals brings, so the crystal may be unstable against one.", "The values with spin–orbit coupling rest on a further run, with no atom moved and the spins started along c. All the others leave it out. With Pa to Cm we haven't tested the coupling's effect on the formation energy against measurement, and it can differ much between functionals and between programs.", "The hull is built from a list of measured and predicted phases of these elements, in the same method. Most of those were relaxed by a learned potential and then loosely by DFT, which in a few left the potential's cell as it was.", "In our tests the cohesive energies of 22 transition metals missed by 0.4 eV per atom on average, and a compound carries its elements' errors in proportion.", "In our tests the cohesive energies of Th to Cm missed by up to 1 eV per atom.", "A label such as Se1 counts that element's sites, in the structure's order.", "The formation energy is relative to bcc Na, hcp Y (ferromagnetic in r²SCAN+rVV10, unlike the real metal; the moments lower that metal by about 40 meV per Y atom), tetragonal Pa and trigonal Se.", "Our list of phases has no other structure of this formula, so none was compared.", "Few compounds of Pa have been made, so a missing competing phase is likelier than usual.", "A partly filled 5f shell has several states in r²SCAN, and a calculation can end in one that is up to 0.1 eV per atom above the lowest, with another gap and another ranking of the magnetic orders.", "The moments on protactinium are the spins alone, without the orbital moment, which opposes the spin and is usually as large or larger. The real moments on protactinium, and their order, may be quite different, or they may vanish.", "Protactinium has no stable isotope, so this crystal is radioactive.", "Its gap is called direct or indirect in the zone of the magnetic cell, which is twice as large as the crystal's primitive cell and folds its bands. r²SCAN puts the filled 5f levels of protactinium too high and the empty ones too low, so the real gap may be much wider than r²SCAN's.", "With spin–orbit coupling a gap in r²SCAN+rVV10 is usually too narrow, so it needn't be nearer the real one than the gap without.", "r²SCAN+rVV10 can choose the wrong magnetic order, or give one to a crystal that really has none."], "caution": "Some of these results are doubtful; see the notes after them.", "values": {"formation_energy_eV_per_atom": -1.9, "energy_above_hull_meV_per_atom": 23, "cohesive_energy_eV_per_atom": 4.89, "band_gap_eV": 0.64, "gap_is_direct": true, "least_direct_gap_eV": 0.64, "density_g_per_cm3": 4.92, "volume_Å3_per_atom": 26.99, "magnetic_order": "antiferromagnetic", "kind_of_order_is_decided_in_this_method": false, "net_moment_μB_per_formula_unit": 0.0, "formation_energy_with_spin_orbit_eV_per_atom": -1.9, "band_gap_with_spin_orbit_eV": 0.49, "dimensions_of_bonding": 3, "is_polar": false, "nearest_neighbours_Å": {"Y–Se": 2.86, "Pa–Se": 2.87, "Na–Se": 3.0}, "neighbours": {"Na": "6 Se (2 at 3.00 and 4 at 3.01 Å) [NaSe₆ octahedron, angles 87 to 93°]", "Y": "6 Se (4 at 2.86 and 2 at 2.87 Å) [YSe₆ octahedron]", "Pa": "6 Se at 2.87 Å [PaSe₆ octahedron]", "Se1": "3 Y at 2.87 Å and 3 Na at 3.00 Å", "Se2": "2 Y at 2.86 Å, 1 Pa at 2.87 Å and 2 Na at 3.01 Å"}, "lowest_mixture_of_other_formulas": [{"formula": "NaYSe2", "space_group": "R-3m", "share_of_atoms": 0.8, "formation_energy_eV_per_atom": -1.995, "structure_is_from": "the Materials Project"}, {"formula": "PaSe2", "space_group": "Pnma", "share_of_atoms": 0.2, "formation_energy_eV_per_atom": -1.637, "structure_is_by_analogy": true}], "energy_above_that_mixture_meV_per_atom": 23}, "structure": {"cell": {"a": 8.258, "c": 20.563}, "sites": [["Na", "9d", 0.5, 0, 0.5], ["Y", "9e", 0.5, 0, 0], ["Pa", "3a", 0, 0, 0], ["Se", "6c", 0, 0, 0.2556], ["Se", "18h", 0.1669, 0.8331, 0.0773]], "relaxed_in": "r²SCAN+rVV10", "before_relaxation": {"source": "a calculated one from the Alexandria database", "space_group": "R-3m", "cell": {"a": 8.313, "c": 21.142}, "sites": [["Na", "9d", 0.5, 0, 0.5], ["Y", "9e", 0.5, 0, 0], ["Pa", "3a", 0, 0, 0], ["Se", "6c", 0, 0, 0.2568], ["Se", "18h", 0.1659, 0.8341, 0.0753]]}}, "notes_on_the_results": {"notes": ["Through its 6 Se, Na shares edges with 4 Na, 4 Y and 2 Pa, and corners with 6 Y. Through its 6 Se, Y shares edges with 4 Na, 4 Y and 2 Pa, and corners with 6 Na. Through its 6 Se, Pa shares edges with 6 Na and 6 Y.", "The magnetic order is undecided, since the lowest states are too close to rank with confidence. The spins lie 8.3 Å or more apart and hardly couple, so they would be paramagnetic at all but the lowest temperatures.", "The gap depends on the order: in r²SCAN+rVV10 and on the same k-points, another state, with a net moment of 1.0 μB per formula unit, has a gap that is 0.05 eV narrower.", "Spin–orbit coupling changes the gap by at most a third, and on average narrows the direct gaps by under a third of the least one, so the bands are taken not to be inverted by it. Its band edges weren't searched for again with spin–orbit coupling, so its gap with that may be too wide."]}, "run_times": {"relaxation_and_ground_state": ["The learned potential PET-MAD, first guess at the structure, which DFT may not use (15 atoms): 11 s on 4 vCPUs (Intel Xeon).", "r²SCAN+rVV10 single point, 2 runs (15 atoms): 10 s (3×3×3 k-mesh, spin-polarised) and 13 s (4×4×4 k-mesh, light settings) on 4 vCPUs.", "r²SCAN+rVV10 single point, 7 runs (spin-polarised): from 7 s (15 atoms, 4×4×4 k-mesh, light settings) to 75 s (30 atoms, 64 k-points) on 16 vCPUs, summing to 3.2 min.", "r²SCAN+rVV10 relaxation (15 atoms, 4×4×4 k-mesh, spin-polarised, 5 steps): 56 s on 16 vCPUs (Intel Xeon).", "r²SCAN+rVV10 single point with band energies, 3 runs (30 atoms, spin-polarised): from 76 s (18 k-points, bands at 12 k-points) to 4.0 min (64 k-points, bands at 84 k-points) on 16 vCPUs, summing to 7.1 min.", "r²SCAN+rVV10+SOC single point with band energies (30 atoms, 18 k-points, bands at 12 k-points): 89 s on 16 vCPUs (Intel Xeon).", "Together these used 3.4 vCPU-hours."]}}